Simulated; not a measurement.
{"formula": "KCuPO4", "space_group": "Cmce", "property": "Bader charges", "method": {"name": "r²SCAN+U (U = 3 eV on Cu), with Bader's analysis of the density", "program": "our DFT code", "known_error": "In our tests on over 100 crystals, our DFT code's and VASP's mean charges of an element differed by 0.01 e in the median, and by about 0.3 e at most, in perchlorates, where our DFT code's match a calculation with all the electrons."}, "notes": ["Sites are numbered by element in the order of the structure's list, and are given only where an element's atoms differ by 0.05 e or more.", "A Bader charge is not an oxidation state: in a salt it's usually smaller, and in an alloy it also counts how the atoms share the space.", "Our own script averages the atoms' charges, and gives any maximum of the density on a bond between two like atoms of a non-metal or metalloid to those atoms.", "The remaining notes are on the crystal's structure and ground state.", "In our tests on ten oxides and oxychlorides of divalent Cu, the gap in r²SCAN with a U missed measured ones by 0.4 eV on average, and was from 1.0 too narrow to 0.4 too wide.", "r²SCAN+U can choose the wrong magnetic order, or give one to a crystal that really has none."], "structure": {"cell": {"a": 7.037, "b": 6.509, "c": 17.829}, "sites": [["K", "8f", 0, 0.0159, 0.1715], ["Cu", "8c", 0.25, 0.25, 0], ["P", "8f", 0, 0.0182, 0.3941], ["O", "8f", 0, 0.0994, 0.3156], ["O", "8f", 0, 0.1988, 0.4545], ["O", "16g", 0.1815, 0.11, 0.5905]], "relaxed_in": "r²SCAN+U (U = 3 eV on Cu)", "starting_structure": "a calculated one from the Materials Cloud three-dimensional crystals database, as copied in the data set Massive Atomic Diversity"}, "values": {"mean_charges_e": {"K": 0.89, "Cu": 1.23, "P": 3.85, "O": -1.49}, "charges_of_unlike_sites_e": {"O1": -1.56, "O2": -1.43, "O3": -1.49}, "mean_basin_volumes_Å3": {"K": 20.8, "Cu": 11.6, "P": 2.8, "O": 15.9}}, "ground_state": {"method": "r²SCAN+U", "program": "our DFT code", "energy_above_hull_meV_per_atom": 0, "magnetic_order": "antiferromagnetic"}, "notes_on_the_results": {"notes": ["The basins leave out 3% of the cell, where the density is under 0.001 electrons per bohr³."]}, "run_times": {"this_property": ["Our DFT code, r²SCAN+U single point with Bader charges (28 atoms, 120 k-points, spin-polarised): 96 s on 16 vCPUs (AMD EPYC)."]}}